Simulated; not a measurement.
{"formula": "Eu9MgB20O41S2", "space_group": "P6_3/m", "property": "a calculation that gave no result", "of": "relaxed structure and ground state", "method": {"name": "HSE06+D3", "program": "dft", "in_general": "The crystal is relaxed with density functional theory in a plane-wave PAW code, using HSE06+D3, with spin. That is HSE06, a hybrid functional with a quarter of exact exchange at short range, with the D3(BJ) correction for dispersion forces. DFT starts from a learned potential's guess (PET-MAD or PET-OMat) where that lies near the starting structure, and from the starting structure too where the guess goes far. A few collinear magnetic orders are tried wherever a moment survives, and the relaxation keeps the starting symmetry unless such an order lowers it. All this is at 0 K, for perfectly ordered crystals, without zero-point energy, spin–orbit coupling or a Hubbard U. Here r²SCAN+rVV10 relaxes each crystal first and searches its magnetic orders. HSE06+D3 then relaxes it again on a coarser k-mesh, and its energy is corrected to the usual mesh by the change that r²SCAN+rVV10 shows between the two. That leaves an error of about 2 meV per atom in an insulator, and up to 20 in a metal. Where both functionals give a crystal no moments and a gap of over 0.15 eV, and r²SCAN+rVV10 shows that the coarser mesh displaces its structure, that is corrected in the same way. D3's coefficients go by a smooth count of each atom's neighbours, in which each is weighed by its distance against the two covalent radii. That can be far from the usual coordination number, which therefore doesn't show whether they are steady. In many salts of Tl⁺, In⁺, Ge²⁺ and Mo⁶⁺ the count falls enough, as the cell swells, for the coefficients to grow. That can give a false, swollen minimum, as in rock-salt TlCl, where Tl's six bonds count as fewer than three. Its volume comes out 19% above r²SCAN+rVV10's. A ground state's report says so where that may have happened."}, "notes": ["Its times may leave out other runs that it had begun."], "structure": {"relaxed_in": null, "starting_structure": "a measured one from the Crystallography Open Database", "before_relaxation": {"space_group": "P6_3/m", "cell": {"a": 8.271, "c": 24.919}, "sites": [["Eu", "6h", 0.0898, 0.3155, 0.25], ["Eu", "12i", 0.1081, 0.7729, 0.6038], ["Mg", "2b", 0, 0, 0], ["B", "4f", "1/3", "2/3", 0.5313], ["B", "12i", 0.1357, 0.5019, 0.6999], ["B", "12i", 0.1386, 0.7328, 0.0377], ["B", "12i", 0.1447, 0.628, 0.1318], ["O", "4f", "1/3", "2/3", 0.5886], ["O", "6h", 0.4254, 0.3911, 0.25], ["O", "12i", 0.0259, 0.3968, 0.6538], ["O", "12i", 0.0858, 0.8592, 0.0527], ["O", "12i", 0.1127, 0.5926, 0.0728], ["O", "12i", 0.1796, 0.6971, 0.6939], ["O", "12i", 0.1845, 0.4806, 0.1484], ["O", "12i", 0.2042, 0.734, 0.5132], ["S", "4e", 0, 0, 0.1711]]}}, "notes_on_the_results": {"notes": ["It was stopped before it finished."]}, "run_times": {"this_calculation": ["The learned potential PET-OMat, first guess at the structure, which DFT may not use (146 atoms): 31 s on 4 vCPUs (AMD EPYC).", "r²SCAN+rVV10 single point, 83 runs (146 atoms, spin-polarised): from 98 s (9 k-points) to 21 min (32 k-points, light settings) on 16 vCPUs, summing to 7.9 h.", "r²SCAN+rVV10 relaxation, 2 runs (146 atoms, spin-polarised): 3.7 min (32 k-points, 6 steps) and 12 min (50 k-points, 7 steps) on 16 vCPUs.", "r²SCAN+U single point, 79 runs (146 atoms, spin-polarised): from 44 s (9 k-points, light settings) to 27 min (32 k-points, light settings) on 16 vCPUs, summing to 13 h.", "r²SCAN+U search for the lowest filling of the orbitals (146 atoms, 4 k-points, spin-polarised, light settings): 29 min on 32 vCPUs (AMD EPYC).", "r²SCAN+U search for the lowest filling of the orbitals (146 atoms, 4 k-points, spin-polarised, light settings): 21 min on 16 vCPUs (AMD EPYC).", "r²SCAN+U single point, 2 runs (146 atoms, spin-polarised, light settings): 4.0 min (9 k-points) and 12 min (32 k-points) on 16 vCPUs (AMD EPYC).", "r²SCAN+U single point, 4 runs (146 atoms, 72 k-points, spin-polarised): 27 to 73 min each on 32 vCPUs, summing to 3.3 h.", "r²SCAN+U single point, with its SCF unconverged, 2 runs (146 atoms, 72 k-points, spin-polarised): 43 to 81 min each on 32 vCPUs (AMD EPYC).", "r²SCAN+U single point, out of memory, 2 runs (146 atoms, 72 k-points, spin-polarised): 12 to 13 s each on 32 vCPUs (AMD EPYC).", "HSE06+D3 single point, unfinished, 2 runs (146 atoms, 4 k-points, spin-polarised): 10 h each on 32 vCPUs (Intel Xeon).", "PBEsol+U single point, 2 runs (146 atoms, 4 k-points, spin-polarised): 3.5 to 34 min each on 16 vCPUs (AMD EPYC).", "PBEsol+U search for the lowest filling of the orbitals, 2 runs (146 atoms, 4 k-points, spin-polarised, light settings): 27 to 53 min each on 32 vCPUs.", "PBEsol+U single point, 2 runs (146 atoms, 4 k-points, spin-polarised): 37 to 41 s each on 16 vCPUs.", "HSE06+D3 single point, with its SCF unconverged, 4 runs (146 atoms, 4 k-points, spin-polarised): 17 to 35 min each on 32 vCPUs (Intel Xeon), summing to 1.8 h.", "PBEsol+U single point, with its SCF unconverged (146 atoms, 4 k-points, spin-polarised): 3.8 min on 16 vCPUs (AMD EPYC).", "Together these used 1292 vCPU-hours."]}}